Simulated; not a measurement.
{"formula": "TiFeZn4", "space_group": "F-43m", "property": "relaxed structure and formation energy", "method": {"name": "r²SCAN", "program": "dft", "known_error": "On magnetic metals in our tests, it missed measured formation enthalpies by 0.08 eV per atom and volumes by 2% on average. Its competing phases and elements may have used any of our builds. Put on one zero, their energies agreed within 0.13 meV per atom in nine of ten, but about one magnetic run in fifty ended in another state."}, "notes": ["A learned potential took the relaxation's first steps, and DFT finished it. No distortion of lower symmetry was looked for, except any that an order of spins or orbitals brings, so the crystal may be unstable against one.", "The hull is built from a list of measured and predicted phases of these elements, in the same method. Most of those were relaxed by a learned potential and then loosely by DFT, which in a few left the potential's cell as it was.", "In our tests the cohesive energies of 22 transition metals missed by 0.4 eV per atom on average, and a compound carries its elements' errors in proportion.", "The states at the Fermi level are averaged over about 0.1 eV.", "The formation energy is relative to ω-Ti (lower in r²SCAN than its usual form), ferromagnetic bcc Fe and hcp Zn.", "Our list of phases has no other structure of this formula, so none was compared.", "r²SCAN puts the magnetic metals Cr, Fe and Co too low in energy beside many of their compounds, so one that has been made can seem unstable, most of all where that element is among its competing phases. In our tests, the formation energies of CoSb, Co₂P, Zr₂Co, HfCo₂, FeGe, FeSi and Cr₃Si lay about 0.1 to 0.2 eV per atom above measured ones, but those of Pt's alloys with Cr or Fe (CrPt₃, FePt, FePt₃ and Fe₃Pt) lay about as far below.", "r²SCAN can give a metal moments that are too large, or that the real one lacks, and can choose the wrong order."], "values": {"formation_energy_eV_per_atom": -0.083, "energy_above_hull_meV_per_atom": 77, "cohesive_energy_eV_per_atom": 2.62, "band_gap_eV": 0.0, "states_at_fermi_level_per_eV_per_atom": 0.38, "unenhanced_sommerfeld_coefficient_mJ_per_K2_per_mol_of_atoms": 0.89, "density_g_per_cm3": 7.24, "volume_Å3_per_atom": 13.96, "magnetic_order": "ferrimagnetic", "kind_of_order_is_decided_in_this_method": true, "net_moment_μB_per_formula_unit": 0.5, "dimensions_of_bonding": 3, "is_polar": false, "nearest_neighbours_Å": {"Zn–Zn": 2.45, "Fe–Zn": 2.88, "Ti–Zn": 2.88}, "neighbours": {"Ti": "12 Zn at 2.88 Å and 4 Fe at 3.01 Å", "Fe": "12 Zn at 2.88 Å and 4 Ti at 3.01 Å", "Zn": "6 Zn (3 at 2.45 and 3 at 2.46 Å), 3 Fe at 2.88 Å and 3 Ti at 2.88 Å [icosahedron]"}, "lowest_mixture_of_other_formulas": [{"formula": "TiZn2", "space_group": "P6_3/mmc", "share_of_atoms": 0.5, "formation_energy_eV_per_atom": -0.29, "structure_is_from": "the Materials Project"}, {"formula": "Fe4Zn9", "space_group": "I-43m", "share_of_atoms": 0.481, "formation_energy_eV_per_atom": -0.031, "structure_is_from": "the Materials Project"}, {"formula": "Fe", "share_of_atoms": 0.018}], "energy_above_that_mixture_meV_per_atom": 77}, "structure": {"cell": {"a": 6.945}, "sites": [["Ti", "4a", 0, 0, 0], ["Fe", "4c", 0.25, 0.25, 0.25], ["Zn", "16e", 0.6246, 0.6246, 0.6246]], "relaxed_in": "r²SCAN", "before_relaxation": {"source": "a calculated one from the Alexandria database", "space_group": "F-43m", "cell": {"a": 6.977}, "sites": [["Ti", "4a", 0, 0, 0], ["Fe", "4c", 0.25, 0.25, 0.25], ["Zn", "16e", 0.6247, 0.6247, 0.6247]]}}, "run_times": {"relaxation_and_ground_state": ["The learned potential PET-OMat, first guess at the structure, which DFT may not use (6 atoms): 12 s on 4 vCPUs (AMD EPYC).", "r²SCAN single point (6 atoms, 5×5×5 k-mesh, spin-polarised): 6 s on 4 vCPUs (AMD EPYC).", "r²SCAN relaxation (6 atoms, 8×8×8 k-mesh, spin-polarised, 5 steps): 12 s on 4 vCPUs (AMD EPYC).", "r²SCAN single point, 7 runs: from 4 s (6 atoms, 8×8×8 k-mesh, light settings) to 39 s (24 atoms, 128 k-points, spin-polarised, light settings) on 4 vCPUs, summing to 2.0 min.", "r²SCAN single point, 2 runs (spin-polarised, light settings): 8 s (12 atoms, 256 k-points) and 28 s (24 atoms, 128 k-points) on 16 vCPUs.", "r²SCAN single point with band energies (6 atoms, 1,024 k-points, bands at 108 k-points, spin-polarised): 30 s on 4 vCPUs (Intel Xeon).", "Together these used 21 vCPU-minutes."]}}